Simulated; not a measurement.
{"formula": "Ta2O5", "space_group": "Cm", "property": "Pockels effect", "method": {"name": "r²SCAN perturbation theory for χ⁽²⁾, the Raman tensors, the Born charges and the vibrations at Γ, in a clamped cell at 0 K and at low optical frequency", "program": "The DFT code, with our own scripts for combining those by Veithen, Gonze and Ghosez's formula", "known_error": "In our tests on ten bulk crystals with gaps over 1.5 eV in r²SCAN, a main entry was typically 16% from the measured one and 0.6 to 1.3 times it, but three or four times off against films of AlN and GaN, and other entries were rougher."}, "notes": ["r is in Voigt's notation, with x along a, y along b and z normal to both. Symmetry gives the entries that aren't listed, and all change sign in the inverted crystal.", "Each largest value is over all polarisations of the light and directions of the field. The field's sense, which isn't given, is the one that makes r positive, and its parts' signs follow that.", "A field E changes the refractive index n by −n³rE/2.", "A direction in square brackets is a lattice vector's.", "The electrons' and the ions' parts are given for the six largest entries only.", "The values leave out spin–orbit coupling.", "The remaining notes are on the crystal's structure and ground state.", "In a wide-gap oxide of Ti, V, Nb, Ta, Mo or W, the gap in r²SCAN is typically 0 to 15% below the measured edge of absorption, by our tests."], "caution": "The crystal's structure or ground state is in some doubt; see the notes after the results.", "values": {"largest_r_pm_per_V": 2.76, "largest_n3r_pm_per_V": 25.9, "largest_n3r_over_the_permittivity_along_the_field_pm_per_V": 1.15, "of_the_largest_r": {"light_polarised": "along [101]", "field": "at θ = 66° from z and φ = 0° from x", "electrons_part_pm_per_V": 0.49, "ions_part_pm_per_V": 2.27, "clamped_permittivity_along_the_field": 22.7, "vibrations_that_give_most": [{"frequency_cm-1": 167, "part_pm_per_V": 1.66, "kinetic_energy": "59% on O and 41% on Ta"}, {"frequency_cm-1": 99, "part_pm_per_V": -0.92, "kinetic_energy": "88% on Ta and 12% on O"}]}, "r_pm_per_V": {"r33": -1.82, "r11": -1.69, "r51": -1.45, "r62": 1.17, "r13": -0.99, "r21": -0.92, "r23": 0.69, "r42": 0.64, "r53": 0.13, "r31": -0.06}, "electrons_parts_pm_per_V": {"r33": -0.45, "r11": -0.25, "r51": -0.23, "r62": -0.01, "r13": -0.22, "r21": 0.0}, "ions_parts_pm_per_V": {"r33": -1.37, "r11": -1.45, "r51": -1.22, "r62": 1.18, "r13": -0.77, "r21": -0.91}, "refractive_indices_for_light_polarised": {"at θ = 51° from z and φ = 0° from x": 2.104, "along b": 2.185, "at θ = 39° from z and φ = 180° from x": 2.3}}, "measured": ["Measured on Ta2O5 (phase not stated): refractive index 2.28 (at 400 nm).", "Measured on Ta2O5 (phase not stated): refractive index 2.24 (single crystal, at 514.5 nm).", "Measured on Ta2O5 (phase not stated): refractive index 2.27 (at 488 nm)."], "structure": {"cell": {"a": 12.646, "b": 6.989, "c": 7.149, "beta": 121.84}, "sites": [["Ta", "2a", 0, 0, 0], ["Ta", "2a", 0.0483, 0, 0.5536], ["Ta", "2a", 0.4796, 0, 0.4523], ["Ta", "2a", 0.5438, 0, 0.0457], ["Ta", "4b", 0.2739, 0.2641, 0.0405], ["O", "2a", 0.0739, 0, 0.3191], ["O", "2a", 0.3158, 0, 0.161], ["O", "2a", 0.5091, 0, 0.7393], ["O", "2a", 0.5946, 0, 0.3662], ["O", "2a", 0.7285, 0, 0.1449], ["O", "2a", 0.8262, 0, 0.9457], ["O", "2a", 0.9562, 0, 0.7042], ["O", "4b", 0.1249, 0.208, 0.0603], ["O", "4b", 0.165, 0.1949, 0.737], ["O", "4b", 0.4238, 0.2005, 0.9943], ["O", "4b", 0.4255, 0.269, 0.3751]], "relaxed_in": "r²SCAN", "starting_structure": "a calculated one from the Materials Project"}, "ground_state": {"method": "r²SCAN", "program": "dft", "energy_above_hull_meV_per_atom": 56, "magnetic_order": "none"}, "notes_on_the_results": {"notes": ["The electrons' response keeps r²SCAN's own gap, which is about 3.7 eV on its k-mesh, though a mesh can miss the band edges. The cell is clamped, as above its acoustic resonances, so the part that a piezoelectric strain adds is left out.", "The product n³r is largest for about the same light and field as r.", "The ratio of n³r to the clamped permittivity along the field is largest for about the same light and field as r.", "The remaining notes are on the crystal's structure and ground state.", "The crystal lies 56 meV per atom above another structure of this formula, one built by analogy with a form of Nb₂O₅, in space group C2/c.", "Another structure of this formula, one from the Materials Project in space group C2/m, lies 42 meV per atom below the crystal."]}, "run_times": {"this_property": ["r²SCAN DFPT Raman tensors and χ⁽²⁾ with their ground state (21 atoms, 3×3×3 k-mesh, further k-points of its own for the field's response): 1.9 min on 16 vCPUs (AMD EPYC).", "r²SCAN DFPT Γ-point phonons, permittivity and Born charges with their ground state (21 atoms, 48 k-points, further k-points of its own for the field's response): 69 s on 16 vCPUs (AMD EPYC).", "Together these used 49 vCPU-minutes."]}}